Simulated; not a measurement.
{"formula": "NaPr3Ge4O13", "space_group": "P-1", "property": "effective masses", "method": {"name": "r²SCAN without spin–orbit coupling or phonons, as the bare bands' conductivity masses, averaged over each edge's carriers at 300 K", "program": "Our DFT code and BoltzTraP2 26.3.1"}, "notes": ["A carrier's mass is the harmonic mean over directions.", "The distance to the next band is the least at one k-point, among the states within 0.1 eV of the edge.", "A density-of-states mass gives the effective density of states at 300 K, and can lie under the conductivity mass where a band isn't parabolic.", "Real 4f levels, which are left out, can lie within the gap, and then take the place of a band edge.", "Coordinates of k are in the reciprocal axes of the conventional cell.", "The remaining notes are on the crystal's structure and ground state.", "Pr is calculated as trivalent, with its 4f electrons held in the core, so their moment and levels are left out. Its PAW file is pslibrary's, regenerated with an added f projector that was set by agreement with VASP.", "Pr's filled 4f level can really lie above the anions' bands, and narrow the gap greatly.", "The gap in r²SCAN is usually too narrow, unless a real 4f level lies inside it."], "caution": "Some of these results are doubtful; see the notes after them.", "structure": {"cell": {"a": 6.884, "b": 7.122, "c": 11.959, "alpha": 102.26, "beta": 98.69, "gamma": 91.27}, "sites": [["Na", "2i", 0.1243, 0.3089, 0.3489], ["Pr", "2i", 0.0495, 0.8254, 0.3539], ["Pr", "2i", 0.2784, 0.5881, 0.8649], ["Pr", "2i", 0.4465, 0.9609, 0.1666], ["Ge", "2i", 0.1158, 0.1022, 0.8997], ["Ge", "2i", 0.2251, 0.4376, 0.1226], ["Ge", "2i", 0.3091, 0.6558, 0.5951], ["Ge", "2i", 0.4059, 0.2231, 0.5656], ["O", "2i", 0.0506, 0.2912, 0.0097], ["O", "2i", 0.0644, 0.5133, 0.2201], ["O", "2i", 0.1019, 0.9898, 0.1929], ["O", "2i", 0.1499, 0.6139, 0.4678], ["O", "2i", 0.1892, 0.0809, 0.5179], ["O", "2i", 0.2464, 0.2262, 0.8178], ["O", "2i", 0.2453, 0.808, 0.7158], ["O", "2i", 0.2868, 0.9518, 0.9553], ["O", "2i", 0.322, 0.4375, 0.6491], ["O", "2i", 0.3563, 0.609, 0.0726], ["O", "2i", 0.4081, 0.8537, 0.3446], ["O", "2i", 0.408, 0.2938, 0.1676], ["O", "2i", 0.4543, 0.2829, 0.4345]], "relaxed_in": "r²SCAN", "starting_structure": "a calculated one from the Materials Project"}, "values": {"electron_mass_mₑ": 0.46, "electron_masses_by_direction_mₑ": {"at 10° from c": 0.43, "at 17° from the normal to the ac plane": 0.46, "at 14° from a": 0.48}, "electron_density_of_states_mass_mₑ": 0.45, "effective_density_of_conduction_states_at_300_K_per_cm3": 7.5e+18, "conduction_bottom_at": "Γ", "distance_to_the_next_conduction_band_eV": 1.02, "hole_mass_mₑ": 24, "hole_masses_by_direction_mₑ": {"at 16° from [110]": 13, "at 22° from [1−1−1]": 40, "at 6° from [101]": 49}, "hole_density_of_states_mass_mₑ": 13, "effective_density_of_valence_states_at_300_K_per_cm3": 1.2e+21, "valence_top_at": "near k = (0.18, −0.34, 0.05)", "distance_to_the_next_valence_band_eV": 0.2}, "ground_state": {"method": "r²SCAN", "program": "our DFT code", "energy_above_hull_meV_per_atom": 0, "magnetic_order_without_4f_moments": "none"}, "notes_on_the_results": {"on_the_method": {"known_error": "We have no test on bands as narrow as its holes', whose masses depend strongly on the functional, and whose real carriers often hop as small polarons."}}, "run_times": {"this_property": ["Our DFT code, r²SCAN single point with band energies, 7 runs (42 atoms, 18 k-points): from 11 s (bands at 1 k-point) to 1.9 min (bands at 320 k-points) on 16 vCPUs (AMD EPYC), summing to 7.0 min.", "BoltzTraP2, band interpolation and Boltzmann transport (42 atoms, 8 bands, 487 irreducible k-points): 35 s on 4 vCPUs (AMD EPYC).", "Together these used 1.9 vCPU-hours."]}}